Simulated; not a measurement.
{"formula": "CeMgGa", "space_group": "P-62m", "property": "surface energy and work function", "of": {"face": "(1 0 -1 0)", "termination": "Ce, with Ga at 0.58 Å beneath it as cut"}, "method": {"name": "r²SCAN on a slab", "program": "dft", "known_error": "In our r²SCAN tests on four faces of Fe and Ni, work functions were 0.25 to 1.0 eV too low, and Fe's mean surface energy matched measurement; other magnets' are untested."}, "notes": ["The slab was started in the crystal's magnetic order, and no other was tried at the face.", "Its f electrons can settle in other orbitals than the crystal's, which isn't checked directly. In our tests that moved a metal's surface energy by about 0.1 J/m², and made an oxide's far too high.", "The surface stress is rough: in our test on one face of a metal, it went from 0.8 to 1.9 N/m with the mesh and the thickness.", "The moments are sizes, for each element's outermost atoms, however deep those lie. Each is within a sphere whose radius is about 0.4 of its atom's shortest bond, so a change in that bond at the face changes the value by that alone.", "The cut breaks 11.6 Ce–Ce (3.87 Å), 11.6 Ce–Ga (3.20 Å), 11.6 Ce–Mg (3.40 Å) and 5.8 Mg–Ga (2.90 Å) bonds per nm², for the two new faces together.", "The slab is bare and stoichiometric. A learned potential (PET-OMat) chose its cut and starting positions, from which r²SCAN relaxed it. A reconstruction may have been missed, and no other thickness was tried.", "The remaining notes are on the crystal's structure and ground state.", "r²SCAN leaves the 4f electron of trivalent Ce at the Fermi level, which can make an insulator a metal. A partly filled 4f shell has several states in r²SCAN, and a calculation can end in one that is up to 0.1 eV per atom above the lowest.", "r²SCAN can give a metal moments that are too large, or that the real one lacks, and can choose the wrong order."], "caution": "Some of these results are doubtful; see the notes after them.", "values": {"surface_energy_J_per_m2": 1.15, "work_function_eV": 2.84, "tensile_surface_stress_averaged_over_directions_N_per_m": 0.8, "outer_atoms_move_out_from_slab_middle_A": {"Ce": -0.13}, "moment_within_spheres_of_topmost_atoms_μB": {"Ce": 1.18}, "their_moment_within_spheres_in_the_crystal_μB": {"Ce": 1.04}}, "structure": {"cell": {"a": 7.489, "c": 4.587}, "sites": [["Ce", "3f", 0.4235, 0, 0], ["Mg", "3g", 0.7583, 0, 0.5], ["Ga", "1a", 0, 0, 0], ["Ga", "2d", "1/3", "2/3", 0.5]], "relaxed_in": "r²SCAN", "starting_structure": "a measured one from the Crystallography Open Database", "slab": {"atoms": 36, "thickness_A": 13.0, "surface_cell": {"a": 7.49, "b": 9.17, "gamma": 90.0}}}, "ground_state": {"method": "r²SCAN", "program": "dft", "energy_above_hull_meV_per_atom": 0, "magnetic_order": "antiferromagnetic", "kind_of_order_is_decided_in_this_method": false}, "notes_on_the_results": {"notes": ["The final run lies 0.04 J/m² below the end of the relaxation, so it may be in another state of its spins or orbitals, in which the atoms weren't relaxed.", "The final run leaves forces of up to 0.14 eV/Å, so the moves are rough.", "The remaining notes are on the crystal's structure and ground state.", "The magnetic order is undecided, since the states that were compared may fill their orbitals differently."]}, "run_times": {"this_property": ["The learned potential PET-OMat, first guess at the structure, which DFT may not use (18 atoms): 9 s on 4 vCPUs (AMD EPYC).", "The learned potential PET-OMat, screening and relaxations of candidate slabs, 4 runs: from 29 s (at most 96 atoms, 1 face) to 3.4 min (at most 96 atoms, 9 faces) on 16 vCPUs (AMD EPYC), summing to 8.2 min.", "r²SCAN relaxation in a fixed cell, with its SCF unconverged, 4 runs (72 atoms, 12 k-points, spin-polarised, cell with vacuum): 70 min to 2.7 h each on 32 vCPUs, summing to 7.2 h.", "r²SCAN relaxation in a fixed cell, with its SCF unconverged, 2 runs (36 atoms, spin-polarised, cell with vacuum): 12 min (20 k-points) and 12 min (25 k-points) on 16 vCPUs (AMD EPYC).", "r²SCAN relaxation in a fixed cell, out of memory, 2 runs (72 atoms, 12 k-points, spin-polarised, cell with vacuum): 2 to 3 s each on 32 vCPUs.", "r²SCAN relaxation in a fixed cell, 2 runs (36 atoms, spin-polarised, cell with vacuum, 4 steps): 44 min (25 k-points) and 76 min (20 k-points) on 32 vCPUs (AMD EPYC).", "r²SCAN single point, with its SCF unconverged, 3 runs (spin-polarised): from 16 min (18 atoms, 480 k-points) to 93 min (36 atoms, 48 k-points, cell with vacuum) on 16 vCPUs (AMD EPYC), summing to 2.2 h.", "r²SCAN single point, 3 runs (spin-polarised): from 36 min (18 atoms, 480 k-points) to 2.0 h (36 atoms, 48 k-points, cell with vacuum) on 32 vCPUs, summing to 3.8 h.", "r²SCAN single point (18 atoms, 8×8×8 k-mesh, spin-polarised): 5.1 min on 16 vCPUs (AMD EPYC).", "Together these used 463 vCPU-hours.", "These runs were for 4 cuts of its faces together."]}}